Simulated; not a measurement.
{"formula": "Cs2KAmBr6", "space_group": "Fm-3m", "property": "relaxed structure and formation energy", "method": {"name": "r²SCAN+rVV10", "program": "dft", "known_error": "On compounds of Pa to Cm in our tests, with or without rVV10, it missed over 50 measured formation enthalpies by 0.07 to 0.08 eV per atom and 147 volumes by 2.2% on average."}, "notes": ["DFT took every step of the relaxation. No distortion of lower symmetry was looked for, except any that an order of spins or orbitals brings, so the crystal may be unstable against one.", "The values with spin–orbit coupling rest on a further run, with no atom moved and the spins started along c. All the others leave it out. With Pa to Cm we haven't tested the coupling's effect on the formation energy against measurement, and it can differ much between functionals and between programs.", "The hull is built from a list of measured and predicted phases of these elements, in the same method. Most of those were relaxed by a learned potential and then loosely by DFT, which in a few left the potential's cell as it was.", "In our tests the cohesive energies of Th to Cm missed by up to 1 eV per atom.", "The density takes Am's mass number as 243.", "Our list of phases has no other structure of this formula, so none was compared.", "Nearly all the compounds of Am from which the hull is built are copies of like elements' compounds, so a missing competing phase is likelier than usual.", "A partly filled 5f shell has several states in r²SCAN, and a calculation can end in one that is up to 0.1 eV per atom above the lowest, with another gap and another ranking of the magnetic orders. In our tests against measurement, r²SCAN bound trivalent americium too weakly, by about 0.8 eV for each Am atom, and tetravalent by 0.4. So it can make americium divalent where it really isn't.", "The moments on americium are the spins alone, without the orbital moment. In trivalent americium, the usual kind, the orbital moment cancels the spin, so americium may really have no moment.", "Americium has no stable isotope, so this crystal is radioactive.", "With spin–orbit coupling a gap in r²SCAN+rVV10 is usually too narrow, so it needn't be nearer the real one than the gap without.", "r²SCAN+rVV10 can choose the wrong magnetic order, or give one to a crystal that really has none."], "caution": "Some of these results are doubtful; see the notes after them.", "values": {"formation_energy_eV_per_atom": -1.963, "energy_above_hull_meV_per_atom": 39, "cohesive_energy_eV_per_atom": 3.36, "band_gap_eV": 0.54, "gap_is_direct": false, "least_direct_gap_eV": 0.64, "density_g_per_cm3": 4.19, "volume_Å3_per_atom": 40.73, "magnetic_order": "ferromagnetic", "kind_of_order_is_decided_in_this_method": false, "net_moment_μB_per_formula_unit": 6.0, "formation_energy_with_spin_orbit_eV_per_atom": -1.973, "band_gap_with_spin_orbit_eV": 0.41, "dimensions_of_bonding": 3, "is_polar": false, "nearest_neighbours_Å": {"Am–Br": 2.83, "K–Br": 3.05, "Cs–Br": 4.16}, "neighbours": {"Cs": "12 Br at 4.16 Å [CsBr₁₂ cuboctahedron]", "K": "6 Br at 3.05 Å [KBr₆ octahedron]", "Am": "6 Br at 2.83 Å [AmBr₆ octahedron]", "Br": "1 Am at 2.83 Å, 1 K at 3.05 Å and 4 Cs at 4.16 Å"}, "lowest_mixture_of_other_formulas": [{"formula": "Cs3AmBr6", "space_group": "C2/c", "share_of_atoms": 0.667, "formation_energy_eV_per_atom": -2.019, "structure_is_by_analogy": true}, {"formula": "K2AmBr5", "space_group": "Pnma", "share_of_atoms": 0.267, "formation_energy_eV_per_atom": -1.968, "structure_is_by_analogy": true}, {"formula": "KBr", "space_group": "Fm-3m", "share_of_atoms": 0.067, "formation_energy_eV_per_atom": -1.979, "structure_is_from": "the Materials Project"}], "energy_above_that_mixture_meV_per_atom": 39}, "structure": {"cell": {"a": 11.766}, "sites": [["Cs", "8c", 0.25, 0.25, 0.25], ["K", "4a", 0, 0, 0], ["Am", "4b", 0.5, 0.5, 0.5], ["Br", "24e", 0.2593, 0, 0]], "relaxed_in": "r²SCAN+rVV10", "before_relaxation": {"source": "a guess, made by putting other elements into another crystal's structure, with its cell estimated from like compounds, by learned potentials and a fit to DFT's volumes", "space_group": "Fm-3m", "cell": {"a": 11.919}, "sites": [["Cs", "8c", 0.25, 0.25, 0.25], ["K", "4a", 0, 0, 0], ["Am", "4b", 0.5, 0.5, 0.5], ["Br", "24e", 0.2606, 0, 0]]}}, "notes_on_the_results": {"notes": ["The formation energy is relative to bcc Cs, bcc K, double hcp Am (antiferromagnetic in r²SCAN+rVV10, unlike the real metal) and solid Br₂.", "The relaxed crystal is itself among the listed phases, one built by analogy with a form of Cs₂KNdBr₆.", "The magnetic order is undecided, since the lowest states are too close to rank with confidence. The spins lie 8.3 Å or more apart and hardly couple, so they would be paramagnetic at all but the lowest temperatures.", "A distortion to a lower symmetry strains the crystal by up to 1.5%, which is averaged out in the structure that is given.", "The band gap is indirect, from Γ to L. Both edges of the gap belong to the majority spin. The least direct gap within one spin lies at L. r²SCAN puts the filled 5f levels of americium too high and the empty ones too low, so the real gap may be much wider than r²SCAN's, as it was by 1.5 to 2 eV in our tests of three dioxides.", "Spin–orbit coupling changes the gap by at most a third, and on average narrows the direct gaps by under a third of the least one, so the bands are taken not to be inverted by it."]}, "run_times": {"relaxation_and_ground_state": ["r²SCAN+rVV10 single point, 10 runs (10 atoms, spin-polarised): from 47 s (3×3×3 k-mesh, light settings) to 72 s (3×3×3 k-mesh) on 4 vCPUs (Intel Xeon), summing to 9.6 min.", "r²SCAN+rVV10 single point, 8 runs (spin-polarised): from 21 s (20 atoms, 32 k-points, light settings) to 2.5 min (20 atoms, 108 k-points) on 16 vCPUs, summing to 8.6 min.", "r²SCAN+rVV10 relaxation, 7 runs (spin-polarised): from 32 s (10 atoms, 6×6×6 k-mesh, 2 steps) to 6.0 min (20 atoms, 36 k-points, 5 steps) on 16 vCPUs, summing to 16 min.", "r²SCAN+rVV10 relaxation (20 atoms, 108 k-points, spin-polarised, 2 steps): 3.0 min on 32 vCPUs (Intel Xeon).", "r²SCAN+rVV10 single point with band energies, 3 runs (10 atoms, 98 k-points, spin-polarised): from 23 s (bands at 60 k-points) to 39 s (bands at 14 k-points) on 16 vCPUs (Intel Xeon), summing to 91 s.", "r²SCAN+rVV10 single point with band energies (10 atoms, 3×3×3 k-mesh, bands at 12 k-points, spin-polarised): 1.8 min on 4 vCPUs (Intel Xeon).", "r²SCAN+rVV10+SOC single point with band energies, 2 runs (10 atoms, 3×3×3 k-mesh): 96 s (bands at 12 k-points) and 5.5 min (with a search for the band edges over many further k-points) on 16 vCPUs.", "Together these used 11 vCPU-hours."]}}